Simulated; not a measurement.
{"formula": "MgFeCrO4", "space_group": "Imma", "property": "electronic permittivity and Born charges", "method": {"name": "HSE06 perturbation theory, with the ions held, on the structure from r²SCAN+U (U = 2.5 eV on Fe and 1 eV on Cr), in its magnetic order", "program": "dft", "known_error": "In our tests of HSE06 on 15 magnetic insulators, beside four in which it gave no value or didn't finish, the electronic permittivity was typically 6% from the measured one, and no crystal's mean error was much over 10%, except in two compounds of Eu, whose values were 20 and 51% too high."}, "notes": ["The indices and the reflectance, at normal incidence, hold well below the gap and above the vibrations, and the polarisability is by Clausius and Mossotti's relation. A single permittivity is a mean over directions, and the single index and the reflectance follow from the mean electronic permittivity. The principal indices are listed lowest first, and the birefringence is their spread.", "Tensors have x along a and y in the plane of a and b, and a Born tensor is that of the atom at its site's listed position, with a row for each direction of the field. An element's sites are numbered in the structure's order.", "The structure's stability wasn't tested in HSE06.", "The remaining notes are on the crystal's structure and ground state.", "In our tests on oxides, the gap in r²SCAN with a U missed measured ones by 0.5 eV on average, and was about as often too wide as too narrow.", "r²SCAN+U can choose the wrong magnetic order, or give one to a crystal that really has none."], "values": {"electronic_permittivity": 4.16, "refractive_index": 2.04, "principal_refractive_indices": [2.03, 2.043, 2.045], "birefringence": 0.016, "reflectance_below_the_gap": 0.117, "electronic_polarisability_Å3_per_formula_unit": 9.09, "electronic_permittivity_tensor": [[4.17, 0, 0], [0, 4.12, 0], [0, 0, 4.18]], "born_charges_e": [{"site": "Mg", "mean": 2.24, "tensor": [[2.24, 0, 0], [0, 2.23, 0], [0, 0, 2.24]]}, {"site": "Fe", "mean": 3.46, "tensor": [[4.24, 0, 1.17], [0, 2.64, 0], [1.16, 0, 3.5]]}, {"site": "Cr", "mean": 2.8, "tensor": [[2.14, 0, 0], [0, 3.55, 0.8], [0, 0.85, 2.69]]}, {"site": "O1", "mean": -2.15, "tensor": [[-2.29, 0, 0], [0, -1.93, -0.23], [0, -0.11, -2.23]]}, {"site": "O2", "mean": -2.09, "tensor": [[-2.02, 0, -0.11], [0, -2.28, 0], [-0.23, 0, -1.98]]}]}, "structure": {"cell": {"a": 5.944, "b": 5.956, "c": 8.386}, "sites": [["Mg", "4e", 0, 0.25, 0.6267], ["Fe", "4c", 0.25, 0.25, 0.25], ["Cr", "4a", 0, 0, 0], ["O", "8h", 0, 0.0192, 0.2378], ["O", "8i", 0.2257, 0.25, 0.0076]], "relaxed_in": "r²SCAN+U (U = 2.5 eV on Fe and 1 eV on Cr)", "starting_structure": "a calculated one from the Materials Project"}, "ground_state": {"method": "r²SCAN+U", "program": "dft", "energy_above_hull_meV_per_atom": 21, "magnetic_order": "ferrimagnetic"}, "run_times": {"this_property": ["HSE06 single point (14 atoms, 3×3×3 k-mesh, spin-polarised): 15 s on 16 vCPUs (AMD EPYC).", "HSE06 DFPT permittivity and Born charges with their ground state (14 atoms, 3×3×3 k-mesh, further k-points of its own for the field's response, spin-polarised): 2.7 min on 16 vCPUs (AMD EPYC).", "Together these used 48 vCPU-minutes."]}}